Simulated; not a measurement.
{"formula": "TlTe2S4", "space_group": "C2", "property": "electric field gradients and quadrupole couplings", "method": {"name": "r²SCAN+rVV10", "program": "dft", "known_error": "In our tests on 74 crystals, 83 quadrupole couplings of various elements lay typically 10% from the measured ones, and within 25% four times in five, though small ones can be far off."}, "notes": ["The gradients are for atoms at rest. Vzz is the tensor's principal value of largest size. A coupling is the size of eQVzz/h, for the isotope's tabulated quadrupole moment Q (Stone, IAEA, INDC(NDS)-0833, 2021). A site's number counts its element's sites in the structure's order.", "Spin–orbit coupling is left out, which can move the gradients at and beside Tl and Te. In our tests it moved some heavy elements' by next to nothing, and Bi's in Bi₂Se₃ by over half.", "We haven't compared a gradient at Tl1 and Tl2 with measurement, so the known error doesn't cover it.", "The remaining notes are on the crystal's structure and ground state.", "Without spin–orbit coupling, a narrow gap in r²SCAN+rVV10 of a compound of Sb, Te, Hg or Tl can be too wide as well as too narrow."], "caution": "Some of these results are doubtful; see the notes after them.", "values": {"sites": {"Tl1": {"Vzz_1e21_V_per_m2": 5.33, "asymmetry": 0.65}, "Tl2": {"Vzz_1e21_V_per_m2": 15.1, "asymmetry": 0.04}, "Te1": {"Vzz_1e21_V_per_m2": -28.4, "asymmetry": 0.22}, "Te2": {"Vzz_1e21_V_per_m2": -47.5, "asymmetry": 0.73}, "S1": {"Vzz_1e21_V_per_m2": -12.9, "asymmetry": 0.92, "Vzz_axis": "at 89° to its shortest bond (to Te)", "isotope": "33S", "quadrupole_coupling_size_MHz": 21.6, "highest_NQR_line_MHz": 12.2}, "S2": {"Vzz_1e21_V_per_m2": 19.7, "asymmetry": 0.07, "Vzz_axis": "towards a neighbouring Te", "isotope": "33S", "quadrupole_coupling_size_MHz": 33.0, "highest_NQR_line_MHz": 16.5}, "S3": {"Vzz_1e21_V_per_m2": -15.6, "asymmetry": 0.79, "Vzz_axis": "at 89° to its shortest bond (to Te)", "isotope": "33S", "quadrupole_coupling_size_MHz": 26.1, "highest_NQR_line_MHz": 14.4}, "S4": {"Vzz_1e21_V_per_m2": 13.7, "asymmetry": 0.91, "Vzz_axis": "at 16° to its shortest bond (to Te)", "isotope": "33S", "quadrupole_coupling_size_MHz": 23.0, "highest_NQR_line_MHz": 13.0}}}, "structure": {"cell": {"a": 11.011, "b": 10.92, "c": 7.884, "beta": 121.15}, "sites": [["Tl", "2a", 0, 0, 0], ["Tl", "2b", 0, 0.0948, 0.5], ["Te", "4c", 0.0098, 0.4784, 0.744], ["Te", "4c", 0.1912, 0.792, 0.755], ["S", "4c", 0.0372, 0.7934, 0.2998], ["S", "4c", 0.0109, 0.2688, 0.2342], ["S", "4c", 0.1834, 0.4945, 0.644], ["S", "4c", 0.2317, 0.5001, 0.1327]], "relaxed_in": "r²SCAN+rVV10", "starting_structure": "a calculated one from the Open Quantum Materials Database"}, "ground_state": {"method": "r²SCAN+rVV10", "program": "dft", "energy_above_hull_meV_per_atom": 70, "magnetic_order": "none"}, "notes_on_the_results": {"notes": ["By Löwdin's projections, S2's p orbital along the axis of Vzz holds 1.17 electrons, and the two across it 1.72 each on average; S3's p orbital along the axis of Vzz holds 1.80 electrons, and the two across it 1.37 each on average; S4's p orbital along the axis of Vzz holds 1.27 electrons, and the two across it 1.64 each on average. These counts move charge from anions to cations, so they compare only between sites with like neighbours, and to about 0.03 electron. In our tests such counts followed large changes of a gradient, but not always those of about 10%.", "Where the asymmetry is near 1, Vzz's sign and axis say little."]}, "run_times": {"this_property": ["r²SCAN+rVV10 single point with electric field gradients (14 atoms, 100 k-points): 16 s on 16 vCPUs (Intel Xeon).", "r²SCAN+rVV10 single point (14 atoms, 100 k-points): 33 s on 16 vCPUs (Intel Xeon).", "Together these used 13 vCPU-minutes."]}}